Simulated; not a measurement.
{"formula": "Mg4(CN2)N2", "space_group": "Pnma", "property": "surface energy and band edges", "of": {"face": "(2 1 0)", "termination": "Mg, with 2 N at 0.72 Å beneath it as cut"}, "method": {"name": "r²SCAN on a slab, with HSE06 for the band edges that are marked so", "program": "dft", "known_error": "In our tests on ten faces, ionisation energies were on average 0.4 eV off in HSE06 and 0.8 in r²SCAN, and up to 1.1 and 1.7 too low (MgO), and seven faces' affinities 0.3 and 0.4 eV off on average, and up to 0.9 and 1.2; the surface energy is untested."}, "notes": ["The band edges are the crystal's own, and leave out the face's states in the gap.", "The cut parts a slightly buckled plane of atoms, and a face that ends in the whole plane can have very different values.", "The cut breaks 18.8 Mg–N (2.06 to 2.53 Å) bonds per nm², for the two new faces together.", "The slab is bare and stoichiometric. A learned potential (PET-OMat) chose its cut and starting positions, from which r²SCAN relaxed it, with its middle held. A reconstruction may have been missed.", "The remaining notes are on the crystal's structure and ground state.", "The gap in r²SCAN is typically 20 to 30% too narrow, by our tests."], "caution": "Some of these results are doubtful; see the notes after them.", "values": {"surface_energy_J_per_m2": null, "ionisation_energy_eV": 4.19, "electron_affinity_eV": 1.65, "ionisation_energy_hse06_eV": 4.66, "electron_affinity_hse06_eV": 1.43, "gap_at_face_eV": 2.0, "filled_surface_states_above_valence_top_eV": 0.1, "empty_surface_states_below_conduction_bottom_eV": 0.43, "tensile_surface_stress_averaged_over_directions_N_per_m": 0.1, "outer_atoms_move_out_from_slab_middle_A": {"Mg": {"least": -0.24, "greatest": -0.02}}}, "structure": {"cell": {"a": 10.144, "b": 3.172, "c": 12.455}, "sites": [["Mg", "4c", 0.1062, 0.25, 0.0495], ["Mg", "4c", 0.1451, 0.25, 0.6376], ["Mg", "4c", 0.3641, 0.25, 0.3405], ["Mg", "4c", 0.3834, 0.25, 0.7377], ["C", "4c", 0.1186, 0.25, 0.4255], ["N", "4c", 0.0181, 0.25, 0.3697], ["N", "4c", 0.0193, 0.25, 0.8871], ["N", "4c", 0.2216, 0.25, 0.4768], ["N", "4c", 0.2438, 0.25, 0.2022]], "relaxed_in": "r²SCAN", "starting_structure": "a calculated one from the Alexandria database", "slab": {"atoms": 216, "thickness_A": 16.1, "surface_cell": {"a": 11.96, "b": 12.45, "gamma": 90.0}}}, "ground_state": {"method": "r²SCAN", "program": "dft", "energy_above_hull_meV_per_atom": 77, "magnetic_order": "none"}, "notes_on_the_results": {"notes": ["Relaxed in a learned potential, the crystal would itself distort in this face's cell. That may have lowered the surface energy by up to 0.12 J/m², so it isn't given as a value. The slab's free planes may have distorted too, so its other values are less sure.", "Relaxing moves N atoms by up to 2.0 Å, so the values are of a face that has rearranged, and may no longer end as it was cut.", "The surface energy isn't converged with thickness: a thinner slab gives 1.05 J/m².", "The gap at the face isn't converged with thickness: a thinner slab's is at most 1.52 eV.", "The surface stress isn't converged with thickness: a thinner slab gives 0.7 N/m."]}, "run_times": {"this_property": ["The learned potential PET-OMat, first guess at the structure, which DFT may not use (36 atoms): 11 s on 4 vCPUs (AMD EPYC).", "The learned potential PET-OMat, screening and relaxations of candidate slabs, 4 runs: from 1.8 min (at most 128 atoms, 1 face) to 16 min (at most 200 atoms, 8 faces) on 16 vCPUs, summing to 31 min.", "r²SCAN relaxation in a fixed cell (36 atoms, 12 k-points, cell with vacuum, 6 steps): 12 s on 16 vCPUs (AMD EPYC).", "r²SCAN relaxation in a fixed cell (144 atoms, 4 k-points, cell with vacuum, 6 steps): 6 s on one H100 GPU.", "r²SCAN single point, 5 runs: from 14 s (36 atoms, 81 k-points) to 5.5 min (144 atoms, 4 k-points, cell with vacuum) on 4 vCPUs, summing to 8.9 min.", "r²SCAN relaxation in a fixed cell, 5 runs (cell with vacuum): from 32 s (72 atoms, 21 k-points, 6 steps) to 2.6 min (108 atoms, 24 k-points, 7 steps) on 16 vCPUs (AMD EPYC), summing to 7.4 min.", "r²SCAN single point, 6 runs (cell with vacuum): from 20 s (72 atoms, 7 k-points) to 2.2 min (108 atoms, 54 k-points) on 16 vCPUs (AMD EPYC), summing to 6.6 min.", "r²SCAN single point (36 atoms, 12 k-points, cell with vacuum): 28 s on 4 vCPUs (AMD EPYC).", "r²SCAN single point with band energies, 3 runs (cell with vacuum): from 64 s (72 atoms, 27 k-points, bands at 23 k-points) to 3.1 min (216 atoms, 4 k-points, bands at 12 k-points) on 16 vCPUs (AMD EPYC), summing to 6.8 min.", "r²SCAN single point with band energies (36 atoms, 24 k-points, bands at 1 k-point): 18 s on 4 vCPUs (AMD EPYC).", "HSE06 single point with band energies (36 atoms, 24 k-points, bands at 4 k-points): 35 s on 16 vCPUs (AMD EPYC).", "HSE06 single point, 3 runs (cell with vacuum): from 66 s (36 atoms, 12 k-points) to 3.4 min (72 atoms, 7 k-points) on 16 vCPUs (AMD EPYC), summing to 7.4 min.", "Together these used 17 vCPU-hours and 6 s of an H100.", "These runs were for 3 cuts of its faces together."]}}